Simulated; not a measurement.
{"formula": "C14H18O8", "space_group": "P2_1", "property": "Bader charges", "method": {"name": "r²SCAN+rVV10, with Bader's analysis of the density", "program": "our DFT code", "known_error": "In our tests on over 100 crystals, our DFT code's and VASP's mean charges of an element differed by 0.01 e in the median, and by about 0.3 e at most, in perchlorates, where our DFT code's match a calculation with all the electrons."}, "notes": ["Sites are numbered by element in the order of the structure's list, and are given only where an element's atoms differ by 0.05 e or more.", "A Bader charge is not an oxidation state: in a salt it's usually smaller, and in an alloy it also counts how the atoms share the space.", "Our own script averages the atoms' charges, and gives any maximum of the density on a bond between two like atoms of a non-metal or metalloid to those atoms.", "The remaining notes are on the crystal's structure and ground state.", "In a crystal of molecules, the gap in r²SCAN+rVV10 was typically 35 to 45% narrower than by G₀W₀ in our tests."], "caution": "The crystal's structure or ground state is in some doubt; see the notes after the results.", "values": {"mean_charges_e": {"C": 0.58, "H": 0.08, "O": -1.19}, "charges_of_unlike_sites_e": {"C1": -0.06, "C2": 0.48, "C3": 0.47, "C4": -0.05, "C5": 0.45, "C6": 1.61, "C7": 0.45, "C8": -0.03, "C9": 1.62, "C10": -0.05, "C11": 1.61, "C12": 1.63, "C13": -0.05, "C14": -0.03, "O1": -1.14, "O2": -1.25, "O3": -1.14, "O4": -1.13, "O5": -1.25, "O6": -1.14, "O7": -1.24, "O8": -1.25}, "mean_basin_volumes_Å3": {"C": 7.9, "H": 6.2, "O": 15.9}}, "structure": {"cell": {"a": 10.669, "b": 6.157, "c": 10.988, "beta": 98.85}, "sites": [["C", "2a", 0.0263, 0, 0.3901], ["C", "2a", 0.0594, 0.8248, 0.7807], ["C", "2a", 0.0657, 0.3631, 0.3038], ["C", "2a", 0.098, 0.5353, 0.6341], ["C", "2a", 0.1231, 0.1448, 0.3476], ["C", "2a", 0.1281, 0.0568, 0.9515], ["C", "2a", 0.1552, 0.723, 0.7087], ["C", "2a", 0.1965, 0.2643, 0.9842], ["C", "2a", 0.2355, 0.6106, 0.2894], ["C", "2a", 0.3212, 0.6886, 0.2035], ["C", "2a", 0.3428, 0.1968, 0.4305], ["C", "2a", 0.3674, 0.7539, 0.8223], ["C", "2a", 0.4302, 0.2385, 0.5476], ["C", "2a", 0.4672, 0.6227, 0.9003], ["H", "2a", 0.044, 0.7192, 0.857], ["H", "2a", 0.0639, 0.8591, 0.4426], ["H", "2a", 0.0521, 0.4641, 0.3826], ["H", "2a", 0.1282, 0.3974, 0.9691], ["H", "2a", 0.1653, 0.0698, 0.2731], ["H", "2a", 0.164, 0.4238, 0.6014], ["H", "2a", 0.1928, 0.8469, 0.6523], ["H", "2a", 0.2367, 0.2622, 0.0812], ["H", "2a", 0.2679, 0.2899, 0.9249], ["H", "2a", 0.272, 0.6908, 0.1091], ["H", "2a", 0.3566, 0.8494, 0.2318], ["H", "2a", 0.4016, 0.5761, 0.2108], ["H", "2a", 0.4143, 0.1203, 0.6176], ["H", "2a", 0.4087, 0.3988, 0.582], ["H", "2a", 0.4404, 0.1932, 0.1039], ["H", "2a", 0.4642, 0.4546, 0.869], ["H", "2a", 0.4497, 0.6232, 0.9958], ["H", "2a", 0.4717, 0.7351, 0.4681], ["O", "2a", 0.1089, 0.0283, 0.8281], ["O", "2a", 0.0948, 0.928, 0.0236], ["O", "2a", 0.1465, 0.4745, 0.2316], ["O", "2a", 0.2221, 0.1755, 0.4521], ["O", "2a", 0.2447, 0.6565, 0.3977], ["O", "2a", 0.2608, 0.6347, 0.7929], ["O", "2a", 0.3785, 0.9399, 0.7904], ["O", "2a", 0.3728, 0.186, 0.3287]], "relaxed_in": "r²SCAN+rVV10", "starting_structure": "a measured one from the Crystallography Open Database"}, "ground_state": {"method": "r²SCAN+rVV10", "program": "our DFT code", "energy_above_hull_meV_per_atom": 204, "magnetic_order": "none"}, "notes_on_the_results": {"notes": ["The basins leave out 2% of the cell, where the density is under 0.001 electrons per bohr³.", "The remaining notes are on the crystal's structure and ground state.", "The crystal's relaxation moved far from the starting structure.", "Its volume ends 8% smaller and its cell's b ends 7% shorter than in the measured structure from which it began. The calculation leaves out thermal and zero-point expansion."]}, "run_times": {"this_property": ["Our DFT code, r²SCAN+rVV10 single point with Bader charges (80 atoms, 54 k-points): 42 s on 16 vCPUs (AMD EPYC)."]}}